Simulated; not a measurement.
{"material": "amorphous Ta₅₉Hf₄₁ oxide", "nominal_atomic_percent": {"Hf": 12.44, "O": 69.65, "Ta": 17.91}, "how_its_cells_were_made": "The learned potential PET-MAD-S 1.6 cooled 6 melts of about 100 atoms (starting temperature 4300 to 4500 K) at 95 to 99 K/ps, with its pressure corrected to DFT's, to 45% of their starting temperature, and then to 300 K in a few ps. VASP, in r²SCAN+rVV10 without spin, then relaxed each glass's atoms and volume at 0 K. Springs kept the hot anions from pairing. So fast a quench leaves more disorder than a real glass has, and the composition may really crystallise or unmix.", "cell": "Number 4 of 6. One cell's values scatter about the glass's.", "atoms_in_the_cell": {"Hf": 13, "O": 71, "Ta": 18}, "structure": {"method": "A learned potential's quench, last relaxed in r²SCAN+rVV10 by our DFT code.", "cubic_cell_side_angstrom": 11.089, "positions_angstrom": {"Hf": [[10.84, 6.64, 4.82], [7.26, 9.77, 6.9], [2.74, 7.88, 4.13], [4.79, 5.13, 4.38], [5.28, 4.46, 1.11], [8.03, 8.94, 3.59], [0.03, 9.82, 5.83], [1.17, 1.3, 8.21], [2.45, 2.69, 2.28], [7.56, 8.29, 0.23], [2.03, 5.94, 1.45], [10.26, 9.91, 8.95], [8.04, 5.92, 2.36]], "O": [[0.85, 10.32, 7.65], [4.06, 6.12, 0.71], [5.81, 0.12, 2.51], [3.58, 1.37, 3.37], [6.58, 8.66, 2.13], [5.11, 1.06, 5.87], [8.41, 2.88, 6.62], [0.56, 1.84, 2.15], [8.69, 10.79, 3.0], [0.64, 9.39, 10.34], [2.76, 11.01, 5.89], [10.39, 5.64, 9.08], [6.51, 9.6, 10.37], [4.71, 7.18, 3.51], [4.67, 6.05, 8.45], [7.86, 1.84, 9.1], [5.43, 6.43, 6.07], [6.49, 6.57, 0.93], [0.51, 5.05, 5.83], [1.2, 6.59, 3.42], [0.11, 10.03, 1.97], [3.54, 4.54, 2.76], [6.29, 2.69, 1.52], [5.45, 10.1, 7.69], [6.25, 4.33, 10.46], [3.69, 3.2, 0.67], [9.22, 1.99, 2.29], [1.12, 8.15, 5.48], [3.13, 0.47, 8.6], [3.23, 8.47, 8.3], [2.83, 7.72, 2.03], [9.79, 5.41, 3.48], [9.44, 10.43, 6.75], [9.31, 9.24, 10.76], [2.06, 6.14, 7.81], [0.44, 6.98, 0.75], [7.84, 0.55, 0.57], [3.0, 0.87, 0.98], [4.6, 3.31, 5.17], [10.42, 3.05, 4.36], [0.7, 3.47, 8.06], [1.94, 2.88, 4.37], [3.14, 6.13, 5.34], [3.14, 9.81, 3.42], [2.26, 2.34, 6.69], [8.09, 7.02, 9.9], [0.15, 0.17, 4.46], [7.16, 2.05, 4.07], [5.88, 3.11, 7.52], [7.36, 5.35, 7.9], [7.38, 0.74, 6.56], [6.84, 4.47, 5.27], [5.25, 1.03, 10.24], [10.38, 0.86, 8.99], [7.66, 6.9, 4.17], [1.79, 5.07, 10.61], [10.1, 8.14, 8.04], [0.93, 4.24, 1.99], [3.78, 8.58, 5.93], [9.27, 6.12, 6.32], [8.92, 4.41, 1.42], [9.0, 7.76, 1.78], [7.55, 7.79, 7.2], [8.19, 10.52, 8.71], [9.83, 8.54, 4.65], [4.36, 9.36, 0.96], [6.22, 4.99, 2.84], [10.77, 1.72, 6.66], [6.91, 9.53, 5.01], [4.0, 3.41, 9.18], [1.67, 1.99, 10.02]], "Ta": [[3.44, 1.64, 5.29], [10.84, 8.68, 0.69], [8.96, 6.66, 8.32], [7.35, 6.14, 5.94], [4.0, 10.81, 2.13], [8.93, 1.34, 7.57], [10.48, 0.47, 2.82], [1.07, 5.06, 8.94], [6.58, 2.45, 5.86], [3.53, 1.95, 10.21], [6.99, 0.36, 10.06], [0.63, 3.21, 5.78], [5.72, 4.51, 8.72], [4.83, 7.65, 1.69], [3.63, 10.07, 7.4], [7.24, 1.38, 2.32], [10.28, 3.69, 2.56], [3.66, 6.96, 7.06]]}}, "density": {"method": "The volume that VASP's r²SCAN+rVV10 gave after the learned potential's quench.", "known_error": "It was 4% from the measured density (root mean square) in 45 oxide glasses and dense films.", "g_per_cm3": 8.18}, "thermal_conductivity": {"method": "Calculated by the harmonic theory of Allen and Feldman, in r²SCAN+rVV10 without spin, by our plane-wave PAW DFT code. That relaxed the cell's atoms again at its volume, to 0.003 eV/Å, and found its force constants by perturbation theory, at 500 eV and Γ. They were interpolated to 4×4×4 wavevectors, with the long-ranged forces of the Born charges. A mode's diffusivity sums its couplings to the others by the heat flux, and we gave that sum's delta function a Gaussian's standard deviation of 1.1 meV, which is four spacings of the lower half of the modes. The modes have Bose–Einstein statistics, and the structure is frozen at every temperature. Anharmonicity, the long free paths of sound waves, any electrons' heat and a film's interfaces are left out.", "known_error": "It usually reads low, and it failed its check on films. For about 55 bulk oxide glasses at room temperature, it gave a median 0.8 of the measured value, and 0.65 to 1.1 for eight in ten. About a quarter of those were measured as diffusivities, which we multiplied by our own heat capacities. For 19 oxide and nitride films the median was 0.8 too, but that range was 0.5 to 1.6, and it predicted the changes between one laboratory's films no better than assuming none. In–Zn and In–Ga–Zn oxides read 0.45 to 0.75, and no oxide of Hf or Zr could be checked. Other temperatures are nearly unchecked, and the cold values can be much lower still, as Si₃N₄'s was at 100 K.", "at_300_k_w_per_m_k": 0.711, "along_x_y_and_z_at_300_k_w_per_m_k": [0.727, 0.744, 0.663], "by_temperature_w_per_m_k": {"100 K": 0.364, "150 K": 0.492, "200 K": 0.588, "250 K": 0.659, "300 K": 0.711, "400 K": 0.78, "500 K": 0.82, "600 K": 0.845}}, "dielectric_response": {"method": "Perturbation theory in r²SCAN+rVV10 by our DFT code, on a shifted 2×2×2 mesh, with the ions' part from the harmonic modes at Γ. One soft mode can dominate that part in a cell.", "known_error": "These weren't themselves checked against measurements. In 356 oxide cells both constants were a median 2% above those of a method in VASP, whose static constant erred by about 25% against measured oxides. That one was 1.6 to 1.8 times too high for five of nine films with much La or Zr, and only 0.4 to 0.6 of the four highest measured constants, those of Nb₂O₅, SrTa₂O₆, LaLuO₃ and a bismuth borate.", "electronic_dielectric_constant": 4.25, "static_dielectric_constant": 18.3, "mean_born_charges_e": {"Hf": 5.19, "O": -2.44, "Ta": 5.88}}, "run_times": ["r²SCAN+rVV10 relaxation, perturbation theory with a field and Allen–Feldman sums in our DFT code (102 atoms): 596 s on 16 vCPUs (AMD EPYC)."]}